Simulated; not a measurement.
{"formula": "Ba3P6O6N8", "space_group": "P-3", "property": "Raman spectrum", "method": {"name": "harmonic modes at Γ, from force constants, Born charges and Raman tensors by perturbation theory in r²SCAN, with Placzek's formula for a powder's areas at 532 nm and 300 K, off resonance", "program": "The DFT code, with our own scripts for the modes, their symmetries and their areas", "known_error": "In our tests on 40 insulators, half of 110 measured Raman lines were met within 1.4%, and nine in ten within 7%; the line of largest area was the one that is measured strongest in 8 of 10 crystals (whose spectra we took from memory), and no efficiency was set against a measured one."}, "notes": ["Strongest means of largest area. Widths aren't calculated, and a narrow line may stand taller.", "Only a few kinds of bond are examined in naming a mode's motion, so it may also stretch others.", "The remaining notes are on the crystal's structure and ground state.", "The gap in r²SCAN is typically 20 to 30% too narrow, by our tests."], "structure": {"cell": {"a": 7.419, "c": 6.333}, "sites": [["Ba", "1a", 0, 0, 0], ["Ba", "2d", "1/3", "2/3", 0.1146], ["P", "6g", 0.1763, 0.4002, 0.6027], ["O", "6g", 0.0772, 0.3679, 0.8211], ["N", "2d", "1/3", "2/3", 0.5724], ["N", "6g", 0.0229, 0.3283, 0.4019]], "relaxed_in": "r²SCAN", "starting_structure": "a measured one from the Crystallography Open Database"}, "values": {"lines_allowed_by_symmetry": 22, "strongest_line_cm-1": 630, "strongest_line_percent_of_area": 29, "strongest_line_efficiency_1e-9_per_cm_per_sr": 74, "total_efficiency_1e-9_per_cm_per_sr": 250, "lines": [{"frequency_cm-1": 96, "symmetry": "Eg", "area_percent_of_strongest": 5, "kinetic_energy_and_motion": "Ba 99%"}, {"frequency_cm-1": 110, "symmetry": "Ag", "area_percent_of_strongest": 3, "kinetic_energy_and_motion": "Ba 96%"}, {"frequency_cm-1": 189, "symmetry": "Eg", "area_percent_of_strongest": 14, "kinetic_energy_and_motion": "O 46%, P 29%, N 24%"}, {"frequency_cm-1": 194, "symmetry": "Ag", "area_percent_of_strongest": 12, "kinetic_energy_and_motion": "P 42%, O 41%"}, {"frequency_cm-1": 228, "symmetry": "Eg", "area_percent_of_strongest": 4, "kinetic_energy_and_motion": "N 46%, P 37%, O 17%"}, {"frequency_cm-1": 251, "symmetry": "Ag", "area_percent_of_strongest": 12, "kinetic_energy_and_motion": "O 50%, N 34%, P 15%"}, {"frequency_cm-1": 289, "symmetry": "Ag", "area_percent_of_strongest": 8, "kinetic_energy_and_motion": "O 43%, N 32%, P 25%"}, {"frequency_cm-1": 323, "symmetry": "Eg", "area_percent_of_strongest": 58, "kinetic_energy_and_motion": "O 66%, N 23%"}, {"frequency_cm-1": 371, "symmetry": "Eg", "area_percent_of_strongest": 5, "kinetic_energy_and_motion": "O 57%, P 23%, N 20%"}, {"frequency_cm-1": 390, "symmetry": "Ag", "area_percent_of_strongest": 39, "kinetic_energy_and_motion": "N 38%, O 34%, P 28%"}, {"frequency_cm-1": 456, "symmetry": "Ag", "area_percent_of_strongest": 2, "kinetic_energy_and_motion": "N 38%, O 38%, P 23%"}, {"frequency_cm-1": 461, "symmetry": "Eg", "area_percent_of_strongest": 9, "kinetic_energy_and_motion": "P 55%, O 24%, N 21%"}, {"frequency_cm-1": 539, "symmetry": "Eg", "area_percent_of_strongest": 2, "kinetic_energy_and_motion": "N 49%, P 30%, O 20%"}, {"frequency_cm-1": 582, "symmetry": "Ag", "area_percent_of_strongest": 1, "kinetic_energy_and_motion": "N 64%, P 20%, O 16%"}, {"frequency_cm-1": 630, "symmetry": "Ag", "area_percent_of_strongest": 100, "kinetic_energy_and_motion": "N 80%"}, {"frequency_cm-1": 750, "symmetry": "Ag", "area_percent_of_strongest": 34, "kinetic_energy_and_motion": "P 75%, N 17%"}, {"frequency_cm-1": 776, "symmetry": "Eg", "area_percent_of_strongest": 3, "kinetic_energy_and_motion": "N 60%, P 33%; stretches P–N"}, {"frequency_cm-1": 905, "symmetry": "Eg", "area_percent_of_strongest": 1, "kinetic_energy_and_motion": "N 68%, P 25%; stretches P–N"}, {"frequency_cm-1": 1038, "symmetry": "Eg", "area_percent_of_strongest": 1, "kinetic_energy_and_motion": "O 55%, P 40%; stretches P–O"}, {"frequency_cm-1": 1086, "symmetry": "Ag", "area_percent_of_strongest": 22, "kinetic_energy_and_motion": "O 60%, P 40%; stretches P–O"}, {"frequency_cm-1": 1121, "symmetry": "Ag", "area_percent_of_strongest": "<1", "kinetic_energy_and_motion": "N 81%, P 19%; stretches P–N"}, {"frequency_cm-1": 1185, "symmetry": "Eg", "area_percent_of_strongest": 4, "kinetic_energy_and_motion": "N 83%, P 17%; stretches P–N"}], "optical_modes_by_where_symmetry_allows_them": {"Raman": "11Ag + 11Eg", "infrared": "11Au + 11Eu"}, "mean_electronic_permittivity": 3.56}, "ground_state": {"method": "r²SCAN", "program": "dft", "energy_above_hull_meV_per_atom": 0, "magnetic_order": "none"}, "notes_on_the_results": {"notes": ["In the vibration at 630 cm⁻¹, with the largest move of an atom taken as 0.1 Å, the first-order changes of length include +0.02 to +0.04 Å for P–N (1.60 to 1.73 Å long, and changing most at 1.61), −0.03 to 0.00 Å for Ba–O (2.74 to 2.95 Å long, and changing most at 2.79) and −0.09 to +0.04 Å for Ba–N (2.90 to 3.47 Å long, and changing most at 3.02).", "For the three strongest lines, the sites with at least 15% of the kinetic energy are: N2 (76%) in the Ag line at 630 cm⁻¹; O (66%) and N2 (23%) in the Eg line at 323 cm⁻¹; N2 (34%), O (34%) and P (28%) in the Ag line at 390 cm⁻¹. An element's sites are numbered in the structure's order.", "A separate calculation of its harmonic spectrum, by frozen waves, found no imaginary mode at its own wavevectors."]}, "run_times": {"this_property": ["r²SCAN DFPT Γ-point phonons, permittivity and Born charges with their ground state (23 atoms, 36 k-points, further k-points of its own for the field's response): 33 s on 16 vCPUs (AMD EPYC).", "r²SCAN DFPT Raman tensors and χ⁽²⁾ with their ground state (23 atoms, 3×3×3 k-mesh, further k-points of its own for the field's response): 41 s on 16 vCPUs (AMD EPYC).", "Together these used 20 vCPU-minutes."]}}